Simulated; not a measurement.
{"step": "N2H4* → NH2NH* + H*", "covered_by": "chd*, 2 in the cell, or 1.2 a nm²", "abbreviations": {"chd": "1,3-cyclohexadiene, C6H8"}, "face": "Ru(10-15)", "about": "Part of a network of reactions for the thermal atomic layer deposition of Ru on itself. The slab was cut from the crystal at rev-vdW-DF2's lattice (a = 2.711, c = 4.276 Å), and is 7.2 Å thick, with its lowest 50% of atoms held. It has narrow (0001) terraces, between steps of both close-packed sorts. In rev-vdW-DF2's tests of this slab with Cl, CO and an adatom, a finer k-mesh than the energies' moved an energy of adsorption by up to 0.01 eV (0.6%), a wider cell (where the site was the same) by 0.01 eV (0.6%), and more held layers by 0.13 eV (7.0%), where the percentages are of those energies' mean size.", "method": "Plane-wave PAW DFT in our DFT code. rev-vdW-DF2 made the structures and vibrations, from starts that learned potentials proposed, and r²SCAN+rVV10, optB88-vdW and RPBE are single points on those structures. optB88-vdW is close kin to rev-vdW-DF2, so their agreement shows little. RPBE has no dispersion, so it binds large fragments too weakly, to the slab and to each other. A star marks what is adsorbed. Energies are electronic, with no zero-point energy unless they say so. PET-MAD ran with D3 dispersion. The slab is Ru100, with its lowest 50 atoms held, in a cell of 1.69 nm² by 25 Å, with a dipole correction. Its k-mesh is 2×2 shifted for structures and 2×2 shifted for energies, which are extrapolated from a Gaussian smearing of 0.2 eV. Each energy had a search for lower electronic states. rev-vdW-DF2's also tested for a magnet, and the other methods have spin only where it found one. In a bond or a structure the slab's atoms are marked (s) and the layer's (l), and z is from the slab's highest atom under the layer alone. Atoms count as bonded within 1.22 times the sum of their covalent radii plus 0.1 Å, and hollows of different stacking aren't told apart. Wavenumbers are with the slab held still, so by the reduced mass the stretch of a bond to one of its atoms is too low, by up to about half where that atom is much the lighter. The layer is held still too, so the stretch of a heavy atom's bond to one of its light atoms can be several times too low. The layer's copies are spectators, and whatever the equation names is added to them. Every structure has that same count, which stay whole on the slab but are arranged anew, and its energy is taken against the layer alone, as its own search arranged it, which needn't be the lowest way. What is added can squeeze the spectators into the rest of a small cell, which can cost more than on a wide face at this coverage. Only a metal atom that is added, bare or in a complex, may bond to spectators, and not if one of its ligands is their like. Any other bond to one counts as another species, and so as another step. Whether such a layer would form, or last at a process's temperature, isn't tested here. Each reactant and product is at its lowest found, in a cell of its own with the whole layer.", "the_layer_alone_in_rev-vdW-DF2": {"copies_by_their_bonds": {"C to 1 Ru (×4)": 2}}, "search": "The learned potential PET-MAD began 18 scans and 40 guesses with the bonds half made, tried tops in 64 further arrangements of the spectators, and refined the lowest. DFT tried 3 of its lowest paths, and a lower one may exist. Moves between sites, of the spectators too, are taken to be faster than the step.", "known_errors": ["Against 15 barriers of small molecules on Ru, Rh, Ir and NiAl, derived from measurements (three are those of functionals that match molecular beams, one of them RPBE), the mean absolute error was 0.41 eV (46% of the mean size) in rev-vdW-DF2, 0.50 (55%) in r²SCAN+rVV10, 0.35 (39%) in optB88-vdW and 0.16 (18%) in RPBE. On average rev-vdW-DF2 put the 7 from the gas 0.56 eV (77%) too low, the 5 splittings on the surface 0.29 eV (31%) too low and the 3 recombinations 0.28 eV (22%) too high. In rev-vdW-DF2, 29 differences between them of over 0.2 eV (0.87 on average) were 58% off, and 86% had the right sign. So rev-vdW-DF2 missed our pass mark (0.2 eV and 25%, with differences under 50% off and 85% right in sign). RPBE met it. Trends between faces are barely tested. No measured case had a halogen, a precursor or a large ligand, or was on Mo or a silicide.", "That check is of clean faces. Among spectators only two values were checked, water's binding among O on Ru and CO's barrier to burning among O on Rh (with 0.44 of a layer, against the measured 0.5), and the mean absolute error was 0.18 eV (20% of the mean size) in rev-vdW-DF2, 0.33 (37%) in r²SCAN+rVV10, 0.18 (21%) in optB88-vdW and 0.27 (30%) in RPBE. These are too few for a pass.", "A lower arrangement may exist. A fragment that is no step's reactant has seldom had such a start.", "Of 161 random states and tops on covered faces, a search twice as long from another seed found one lower by over 0.1 eV for 29 (18%), by 1.12 eV at most, and only a higher one for 25. It found one for 1 of the 2 that had none.", "In 14 random cases with no spin in the narrower cells, VASP's r²SCAN+rVV10 gave the saddles' heights over their two ends within 0.008 eV of this program's on average (1.0% of their mean size), and 0.04 eV at worst."], "outcome": "The top is a saddle that was converged on DFT's forces, with a negative curvature along its mode. DFT relaxations from its two sides gave the structures before and after it. Those could stop at 0.05 eV/Å, so either may be a shelf and no true minimum.", "top_above_the_reactants_eV": {"covered": {"rev-vdW-DF2": 0.66, "r²SCAN+rVV10": 0.7, "optB88-vdW": 0.77, "RPBE": 1.06, "range": "0.40 eV, 50% of their mean size (0.11 eV without RPBE)"}, "clean": {"rev-vdW-DF2": 0.68, "r²SCAN+rVV10": 0.74, "optB88-vdW": 0.71, "RPBE": 0.81}}, "top_above_the_free_molecule_eV": {"covered": {"rev-vdW-DF2": -0.96, "r²SCAN+rVV10": -1.07, "optB88-vdW": -0.83, "RPBE": 0.25, "range": "1.32 eV, 170% of their mean size (0.24 eV without RPBE)", "signs": "differ, but only by RPBE's"}, "clean": {"rev-vdW-DF2": -1.37, "r²SCAN+rVV10": -1.5, "optB88-vdW": -1.28, "RPBE": -0.39}}, "top_above_the_products_eV": {"covered": {"rev-vdW-DF2": 1.46, "r²SCAN+rVV10": 1.61, "optB88-vdW": 1.5, "RPBE": 1.65, "range": "0.19 eV, 12% of their mean size (0.15 eV without RPBE)"}, "clean": {"rev-vdW-DF2": 1.23, "r²SCAN+rVV10": 1.36, "optB88-vdW": 1.23, "RPBE": 1.21}}, "reaction_energy_eV": {"covered": {"rev-vdW-DF2": -0.8, "r²SCAN+rVV10": -0.91, "optB88-vdW": -0.73, "RPBE": -0.58, "range": "0.33 eV, 44% of their mean size (0.18 eV without RPBE)", "signs": "agree"}, "clean": {"rev-vdW-DF2": -0.56, "r²SCAN+rVV10": -0.62, "optB88-vdW": -0.52, "RPBE": -0.41}}, "rise_of_the_top_from_the_clean_face_eV": {"rev-vdW-DF2": 0.41, "r²SCAN+rVV10": 0.43, "optB88-vdW": 0.46, "RPBE": 0.63, "range": "0.22 eV, 46% of their mean size (0.05 eV without RPBE)", "signs": "agree"}, "rates": {"about": "By transition-state theory, at kT/h over the highest in free energy of the top and the two sides, with no tunnelling, diffusion or count of equivalent paths. Where two fragments meet, a constant is per site, and is to be multiplied by both coverages. The adsorbate's atoms vibrate harmonically on a rigid slab, with imaginary modes and those under 50 cm⁻¹ raised to that, which understates the entropy of what is loosely bound. They leave out the layer's own vibrations and the entropy of its arrangements.", "°C": [200, 300, 400], "forward": {"rev-vdW-DF2_zero_point_change_to_the_top_eV": -0.25, "rev-vdW-DF2_prefactor_over_the_top_at_300_°C_per_s": "4.8e+12", "log10_rate_constant_per_s": {"rev-vdW-DF2": [8.2, 9.1, 9.7], "r²SCAN+rVV10": [7.8, 8.7, 9.4], "optB88-vdW": [7.1, 8.1, 8.9], "RPBE": [3.9, 5.5, 6.7], "range": [4.3, 3.6, 3.0], "range_without_RPBE": [1.1, 1.0, 0.8]}}, "backward": {"rev-vdW-DF2_zero_point_change_to_the_top_eV": -0.09, "rev-vdW-DF2_prefactor_over_the_top_at_300_°C_per_s": "3.3e+13", "log10_rate_constant_per_s": {"rev-vdW-DF2": [-1.2, 1.5, 3.3], "r²SCAN+rVV10": [-2.7, 0.2, 2.3], "optB88-vdW": [-1.6, 1.1, 3.0], "RPBE": [-3.1, -0.1, 2.0], "range": [1.9, 1.6, 1.3], "range_without_RPBE": [1.5, 1.3, 1.0]}}, "from_the_gas": {"about": "Of an ideal gas that is trapped at every collision, and then either leaves or takes this step, on 15 sites a nm². It assumes a free way to where the path begins, which may be a ready hole in the layer, so the real chance may be orders of magnitude lower.", "collisions_per_site_and_s_at_10_Pa": [14000.0, 13000.0, 12000.0], "log10_chance_per_collision_if_the_way_in_is_free": {"rev-vdW-DF2": [0.0, 0.0, 0.0], "r²SCAN+rVV10": [0.0, 0.0, 0.0], "optB88-vdW": [0.0, 0.0, 0.0], "RPBE": [-5.0, -4.8, -4.6], "range": [5.0, 4.8, 4.6], "range_without_RPBE": [0.0, 0.0, 0.0]}}}, "in_rev-vdW-DF2": {"apart": {"N2H4*": "N to 1 Ru (×2)", "H*": "H to 3 Ru", "NH2NH*": "N to 2 Ru; N to 1 Ru"}, "along_the_path": {"before": {"eV_against_the_top_on_the_structures_mesh": -0.6, "parting_N1–H3_Å": 1.05, "bonded": "N to 1 Ru (×2)"}, "top": {"eV_against_the_top_on_the_structures_mesh": 0.0, "parting_N1–H3_Å": 1.52, "bonded": "N to 1 Ru (×2); H to 1 Ru"}, "after": {"eV_against_the_top_on_the_structures_mesh": -0.9, "parting_N1–H3_Å": 3.04, "bonded": "N to 1 Ru (×2); H to 3 Ru"}}, "at_the_top": {"bonds_to_the_slab_Å": {"N1–Ru(s)": [2.08], "H3–Ru(s)": [1.93], "N4–Ru(s)": [2.19]}, "own_bonds_Å": {"N1–H2": 1.03, "N1–N4": 1.45, "N4–H5": 1.03, "N4–H6": 1.04}, "bader_charge_e": -0.21, "bader_charges_e": {"N1": -0.67, "H2": 0.36, "H3": 0.05, "N4": -0.7, "H5": 0.37, "H6": 0.38}, "work_function_eV": {"the_layer_alone": 4.21, "with_it": 3.8}, "wavenumbers_cm-1": "1218i 114 176 180 352 421 487 542 797 899 935 1052 1195 1283 1526 3155 3312 3355", "to_the_nearest_spectators_Å": ["H5–H(l) 2.34", "H3–H(l) 2.84"], "structure_Å": "N1 0.00 0.00 1.23; H2 -0.56 0.28 2.04; H3 -0.98 -0.61 0.25; N4 0.84 -1.14 1.52; H5 1.27 -1.05 2.45; H6 0.28 -2.01 1.47; Ru(s) 1.00 1.25 -0.11; Ru(s) -1.02 0.20 -1.50; Ru(s) 2.29 -1.08 -0.12; H(l) 3.12 -2.49 2.39; H(l) -3.31 0.62 1.31"}}, "notes": ["Some of the clean face's values are from a cell of another width."], "doubts": ["The barrier to getting through the layer from the gas has no estimate here, and may be what limits this step."], "run_times": ["a search for a fragment's layers with the learned potential PET-MAD (198 atoms): 7,000 s on 16 vCPUs (AMD EPYC).", "anneals by molecular dynamics, and relaxations with a learned potential, and not DFT (128 atoms): 88 s on one shared H100.", "relaxations with a learned potential, and not DFT (128 atoms): 2 s on one shared H100.", "rev-vdW-DF2 relaxation of a slab in our DFT code, 4 runs (128 atoms): 254 to 761 s each on 16 vCPUs (AMD EPYC).", "rev-vdW-DF2 single point on a slab in our DFT code, with a search for lower electronic states, 3 runs (128 to 134 atoms): 129 to 614 s each on 16 vCPUs (AMD EPYC, Intel Xeon).", "a search for a fragment's poses with the learned potential PET-MAD (106 atoms): 258 s on 16 vCPUs (AMD EPYC).", "a search for a step's saddles with the learned potential PET-MAD, 2 runs (106 to 134 atoms): 987 to 993 s each on 16 vCPUs (Intel Xeon).", "a search for a fragment's poses among spectators with the learned potential PET-MAD (134 atoms): 535 s on 16 vCPUs (AMD EPYC).", "rev-vdW-DF2 search for a saddle and its ends in our DFT code, with the learned potential PET-MAD choosing the steps (134 atoms): 2,194 s on 16 vCPUs (AMD EPYC).", "r²SCAN+rVV10 single point on a slab in our DFT code, with a search for lower electronic states, 2 runs (128 to 134 atoms): 284 to 314 s each on 16 vCPUs (AMD EPYC).", "optB88-vdW single point on a slab in our DFT code, with a search for lower electronic states, 2 runs (128 to 134 atoms): 104 to 120 s each on 16 vCPUs (AMD EPYC, Intel Xeon).", "RPBE single point on a slab in our DFT code, with a search for lower electronic states, 2 runs (128 to 134 atoms): 68 to 98 s each on 16 vCPUs (AMD EPYC, Intel Xeon).", "rev-vdW-DF2 force constants of an adsorbate by finite differences in our DFT code (134 atoms): 1,224 s on 16 vCPUs (AMD EPYC)."]}